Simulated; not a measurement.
{"material": "amorphous Sb₃₅Ge₁₀Se₅₅", "family": "infrared chalcogenide glasses", "design": {"base": "Se", "second": "Ge", "second_percent": 10, "third": "Sb", "third_percent": 35, "fourth": null, "fourth_percent": 0}, "nominal_atomic_percent": {"Ge": 10.0, "Sb": 35.0, "Se": 55.0}, "method": "One cell of this glass, which learned potentials quenched from the melt and DFT then relaxed. One cell's values scatter about the glass's. The melts were cooled under a load, which was chosen to bring six trial glasses near their measured densities. So fast a quench leaves more disorder than a real glass has, and the composition may really crystallise or unmix. VASP then calculated the cells in r²SCAN+rVV10 at one k-point, without spin. A cell counts as relaxed if no force is over 0.15 eV/Å. A learned potential proposes how the ions follow a strain or a field, and directions in which it slides are pinned. That can leave one cell's modulus a fifth too high. The moduli are Voigt's averages, an upper bound. Neighbours are counted within 0.4 Å of the sum of their covalent radii but not across four-membered rings, and their means are over the atoms. The mean bond length averages each kind of bond's median. The formation energy is from the elements' crystals and molecules, whose runs had their own cutoff and k-meshes, with no correction. The electrons' responses are plain r²SCAN's. The spectrum is of independent electrons on a finer mesh, with the empty bands raised by HSE06's shift. Tauc's line is fitted where α is 100,000 to 400,000 per cm. The index is at 1550 nm, from that spectrum alone. The index leaves out the defects' absorption, below the Tauc gap or under 0.25 eV in r²SCAN. A nearly gapless cell's index can be a fifth from the others'.", "check_against_measurements": {"summary": "Against measurements on chalcogenide films and glasses, this method's mean error, and its root-mean-square error in a change, were: density 3% low and 4% (32 cases, and 1 with no value); Young's modulus 14% low and 20% (32 cases); index 7% high and 11% (18 cases); dielectric constant κ 4% high and 24% (8 cases, and 2 with no value); Tauc gap 22% low and 29% (27 cases). Over amorphous materials of all sorts, they were 1% high and 2% for 50 bond lengths, and 1% high and 13% for 53 coordination numbers. Between like materials the Tauc gap did no better than predicting no change. There were too few cases to judge dielectric constant κ. No formation energy or thermal conductivity was compared.", "properties": {"density": {"bar": "met", "least_change_taken_as_resolved": "10%"}, "Young's modulus": {"bar": "missed, with an error in a change of 20%, against a bar of 13% and 44% for predicting no change", "least_change_taken_as_resolved": "22%"}, "refractive index": {"bar": "missed, with an error in a change of 11%, against a bar of 3.5% and 22% for predicting no change", "least_change_taken_as_resolved": "13%"}, "mean bond length": {"bar": "missed, with an error in a change of 2.7% among films, against a bar of 2% and 22% for predicting no change", "least_change_taken_as_resolved": "4%"}, "mean coordination number": {"bar": "missed, with an error in a change of 13% (15% among films), against a bar of 10% and 69% for predicting no change", "least_change_taken_as_resolved": "17%"}}, "failed": {"Tauc gap, between like materials": "an error in a change of 29%, against a bar of 9% and 24% for predicting no change"}}, "atoms_in_the_cell": {"Ge": 10, "Sb": 34, "Se": 54}, "density_g_per_cm3": 5.103, "youngs_modulus_gpa": 22.654, "mean_coordination": 2.633, "mean_bond_length_angstrom": 2.611, "formation_energy_ev_per_atom": -0.161, "static_dielectric_constant": 20.969, "refractive_index": 3.322, "tauc_gap_ev": 1.248, "bulk_modulus_gpa": 16.486, "shear_modulus_gpa": 8.912, "electronic_dielectric_constant": 10.285, "hse06_gap_between_levels_at_gamma_ev": 1.431, "failures": [], "structure_from_the_learned_potential": {"cubic_cell_side_angstrom": 14.348, "positions_angstrom": {"Ge": [[5.984, 14.32, 11.76], [0.611, 1.771, 4.148], [8.741, 8.713, 6.098], [11.37, 1.79, 3.995], [4.806, 8.131, 6.624], [1.095, 6.698, 9.023], [12.691, 8.925, 1.606], [1.343, 1.476, 12.612], [10.799, 9.391, 4.631], [9.643, 10.528, 9.505]], "Sb": [[4.935, 2.647, 8.402], [2.578, 9.103, 1.195], [1.646, 10.056, 7.175], [8.724, 7.17, 13.918], [9.681, 12.784, 8.131], [6.018, 11.137, 1.66], [3.886, 6.23, 3.36], [13.285, 8.507, 5.168], [2.599, 13.673, 7.381], [9.957, 12.763, 12.201], [10.282, 5.787, 3.625], [3.992, 2.477, 5.716], [10.893, 2.569, 7.912], [2.312, 3.282, 1.402], [10.33, 5.257, 8.761], [8.416, 3.134, 10.849], [12.084, 2.298, 10.581], [7.746, 9.742, 11.235], [12.223, 11.607, 7.454], [10.918, 13.869, 1.567], [3.843, 5.227, 12.117], [12.168, 4.081, 5.075], [13.836, 13.709, 10.339], [6.316, 7.423, 2.331], [13.961, 10.624, 13.362], [14.337, 5.402, 13.133], [8.242, 1.544, 8.456], [2.992, 12.355, 11.854], [6.546, 0.665, 1.219], [6.479, 6.099, 9.962], [3.76, 11.393, 4.689], [8.667, 3.629, 0.69], [9.112, 12.653, 4.163], [12.563, 6.651, 7.394]], "Se": [[7.417, 12.955, 10.565], [10.537, 5.356, 0.064], [2.928, 8.197, 8.643], [14.209, 3.922, 3.411], [13.956, 2.78, 13.624], [4.664, 3.934, 2.326], [10.455, 8.904, 7.931], [11.27, 2.095, 1.603], [3.381, 11.566, 1.853], [13.157, 0.229, 4.307], [8.954, 7.345, 11.319], [1.423, 5.071, 10.915], [4.132, 5.008, 9.121], [11.643, 11.169, 10.692], [4.833, 0.03, 6.269], [14.178, 10.803, 1.649], [13.399, 14.008, 7.812], [6.425, 2.275, 12.283], [6.182, 13.41, 3.219], [9.038, 10.56, 13.324], [9.265, 6.196, 5.97], [12.628, 8.339, 13.673], [12.153, 13.276, 13.78], [1.14, 11.654, 10.12], [11.627, 11.722, 4.826], [1.492, 2.005, 6.38], [1.109, 1.472, 10.231], [8.614, 13.686, 0.363], [13.556, 8.081, 9.371], [9.359, 0.802, 4.884], [4.888, 7.513, 11.501], [3.931, 0.09, 10.569], [0.436, 5.245, 7.295], [2.283, 6.021, 14.278], [13.656, 7.21, 2.942], [3.927, 11.282, 7.625], [5.083, 8.611, 0.348], [6.76, 7.991, 8.263], [2.012, 9.532, 13.048], [10.114, 1.742, 12.169], [2.187, 0.916, 2.643], [4.888, 5.853, 5.71], [1.472, 12.613, 5.254], [7.096, 3.557, 7.246], [8.012, 11.888, 6.375], [5.265, 13.437, 13.898], [10.486, 9.438, 2.226], [8.269, 4.208, 3.189], [2.435, 9.144, 4.794], [3.36, 2.297, 13.542], [12.131, 4.867, 10.735], [1.26, 13.549, 13.423], [6.309, 9.667, 3.841], [6.834, 5.38, 14.064]]}}, "structure_relaxed_by_dft": {"cubic_cell_side_angstrom": 14.376, "positions_angstrom": {"Ge": [[6.027, 14.301, 11.742], [0.459, 1.879, 4.247], [8.845, 8.597, 6.092], [11.141, 2.139, 4.315], [4.952, 8.244, 6.47], [1.173, 6.63, 9.269], [12.669, 8.973, 1.236], [1.411, 1.602, 12.653], [10.992, 9.147, 4.519], [9.617, 10.603, 9.506]], "Sb": [[4.995, 2.678, 8.314], [2.412, 9.216, 1.172], [1.504, 9.801, 7.128], [8.477, 7.145, 13.961], [9.704, 12.829, 8.033], [5.939, 11.136, 1.664], [3.881, 6.116, 3.378], [13.355, 7.679, 4.683], [2.304, 13.615, 7.357], [9.871, 12.775, 12.307], [10.006, 5.958, 3.511], [3.941, 2.247, 5.671], [11.149, 2.738, 7.998], [2.295, 3.247, 1.465], [10.596, 5.345, 9.073], [8.448, 3.218, 10.992], [12.181, 2.298, 10.723], [7.694, 9.708, 11.204], [12.254, 11.585, 7.479], [10.938, 13.987, 1.663], [4.408, 5.3, 12.549], [12.271, 4.907, 5.028], [13.875, 13.787, 10.45], [6.213, 7.446, 2.274], [14.0, 10.804, 13.185], [0.361, 5.564, 13.016], [8.488, 1.718, 8.51], [2.964, 12.436, 11.965], [6.471, 0.608, 1.234], [6.352, 6.041, 9.784], [3.614, 11.433, 4.712], [8.952, 3.318, 0.837], [9.187, 12.494, 4.179], [12.654, 6.873, 7.736]], "Se": [[7.521, 13.046, 10.498], [10.371, 5.397, 0.136], [2.93, 8.146, 8.618], [14.352, 4.09, 3.523], [14.112, 3.025, 13.632], [4.667, 3.788, 2.446], [10.536, 9.002, 7.955], [11.308, 2.233, 1.687], [3.314, 11.648, 1.81], [12.96, 0.469, 4.424], [8.872, 7.311, 11.383], [1.902, 5.051, 10.959], [4.127, 5.079, 8.697], [11.599, 11.339, 10.717], [4.668, 14.203, 6.338], [14.243, 10.803, 1.489], [13.37, 14.069, 7.919], [6.436, 2.218, 12.288], [6.066, 13.464, 3.246], [8.846, 10.562, 13.359], [9.424, 6.111, 6.052], [12.367, 8.741, 13.298], [12.127, 13.277, 13.903], [1.137, 11.722, 10.198], [11.77, 11.526, 4.833], [1.456, 1.989, 6.474], [1.13, 1.55, 10.292], [8.635, 13.735, 0.465], [13.717, 8.002, 9.883], [9.29, 0.575, 4.922], [4.97, 7.557, 11.428], [3.991, 14.319, 10.502], [0.366, 5.237, 7.565], [2.615, 6.043, 0.001], [13.701, 7.072, 2.106], [3.664, 11.214, 7.569], [5.066, 8.767, 0.318], [6.852, 8.043, 8.195], [1.938, 9.488, 13.004], [10.133, 1.664, 12.19], [2.023, 0.928, 2.757], [5.44, 6.064, 5.454], [1.253, 12.57, 5.191], [7.189, 3.545, 7.181], [8.073, 11.683, 6.365], [5.315, 13.36, 13.858], [10.563, 9.525, 2.151], [8.335, 3.99, 3.282], [2.387, 9.059, 4.736], [3.452, 2.298, 13.653], [12.134, 4.843, 11.137], [1.172, 13.73, 13.462], [6.184, 9.665, 3.874], [6.585, 5.346, 14.326]]}}, "run_times": ["melt and quench on a learned NEP in LAMMPS, and an anneal on PET-MAD-S 1.6, 6 runs (98 to 102 atoms): 1,357 to 1,708 s each on 4 vCPUs (AMD EPYC).", "r²SCAN+rVV10 relaxation in VASP, 6 runs (98 to 102 atoms): 1,109 to 2,164 s each on 16 vCPUs (AMD EPYC, Intel Xeon).", "r²SCAN response to a field in VASP, 4 runs (98 to 102 atoms): 2,508 to 3,272 s each on 16 vCPUs (AMD EPYC).", "r²SCAN+rVV10 force constants in VASP, 4 runs (98 to 102 atoms): 430 to 660 s each on 16 vCPUs (AMD EPYC, Intel Xeon).", "r²SCAN+rVV10 elastic constants in VASP, 6 runs (98 to 102 atoms): 871 to 1,330 s each on 16 vCPUs (AMD EPYC, Intel Xeon).", "HSE06 levels in VASP, 4 runs (98 to 102 atoms): 202 to 270 s each on 16 vCPUs (AMD EPYC).", "r²SCAN optical spectrum in VASP, 4 runs (98 to 102 atoms): 372 to 580 s each on 16 vCPUs (AMD EPYC, Intel Xeon)."]}